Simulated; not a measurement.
{"formula": "Sr3Pd2Bi4", "space_group": "C2/m", "property": "relaxed structure and formation energy", "method": {"name": "r²SCAN+rVV10", "program": "our DFT code"}, "notes": ["The values with spin–orbit coupling rest on a further run, with no atom moved. All the others leave it out. In our tests on six compounds, our DFT code and VASP differed by 0.01 eV per atom on average in the coupling's effect on the formation energy.", "The hull is built from a list of measured and predicted phases of these elements, in the same method. Most of those were relaxed by a learned potential and then loosely by DFT, which in a few left the potential's cell as it was.", "In our tests the cohesive energies of 22 transition metals missed by 0.4 eV per atom on average, and a compound carries its elements' errors in proportion.", "Without spin–orbit coupling, which lowers free atoms of Tl, Pb, Bi and Po, the cohesive energy is too high.", "The states at the Fermi level are averaged over about 0.1 eV.", "A label such as Sr1 counts that element's sites, in the structure's order.", "The formation energy is relative to fcc Sr (ferromagnetic in r²SCAN+rVV10, unlike the real metal; the moments lower that metal by about 8 meV per Sr atom), fcc Pd (ferromagnetic in r²SCAN+rVV10, unlike the real metal; the moments lower that metal by about 10 meV per Pd atom) and rhombohedral Bi.", "Our list of phases has no other structure of this formula, so none was compared."], "values": {"formation_energy_eV_per_atom": -0.748, "energy_above_hull_meV_per_atom": 62, "cohesive_energy_eV_per_atom": 3.52, "band_gap_eV": 0.0, "states_at_fermi_level_per_eV_per_atom": 0.21, "unenhanced_sommerfeld_coefficient_mJ_per_K2_per_mol_of_atoms": 0.5, "density_g_per_cm3": 7.88, "volume_Å3_per_atom": 30.72, "magnetic_order": "none", "formation_energy_with_spin_orbit_eV_per_atom": -0.731, "band_gap_with_spin_orbit_eV": 0.0, "states_at_fermi_level_with_spin_orbit_per_eV_per_atom": 0.18, "dimensions_of_bonding": 3, "is_polar": false, "nearest_neighbours_Å": {"Pd–Bi": 2.67, "Sr–Pd": 3.12, "Sr–Bi": 3.44}, "neighbours": {"Sr1": "8 Bi (2 at 3.48, 2 at 3.71 and 4 at 3.74 Å) and 4 Pd at 3.49 Å", "Sr2": "2 Pd at 3.12 and 3.43 Å and 8 Bi at 3.44 to 3.87 Å", "Pd": "3 Bi (1 at 2.67 and 2 at 2.68 Å) and 4 Sr (1 at 3.12, 1 at 3.43 and 2 at 3.49 Å)", "Bi1": "2 Pd at 2.68 Å (133° apart), 1 Bi at 3.15 Å and 6 Sr at 3.44 to 3.79 Å", "Bi2": "1 Pd at 2.67 Å, 2 Bi at 3.08 Å and 6 Sr at 3.52 to 3.87 Å"}, "lowest_mixture_of_other_formulas": [{"formula": "Sr2Pd3Bi4", "space_group": "I4/mmm", "share_of_atoms": 0.571, "formation_energy_eV_per_atom": -0.66, "structure_is_by_analogy": true}, {"formula": "Sr11Bi10", "space_group": "I4/mmm", "share_of_atoms": 0.333, "formation_energy_eV_per_atom": -1.06, "structure_is_from": "the Materials Project"}, {"formula": "SrPdBi", "space_group": "Pnma", "share_of_atoms": 0.095, "formation_energy_eV_per_atom": -0.833, "structure_is_by_analogy": true}], "energy_above_that_mixture_meV_per_atom": 62}, "structure": {"cell": {"a": 12.648, "b": 4.913, "c": 9.06, "beta": 100.85}, "sites": [["Sr", "2a", 0, 0, 0], ["Sr", "4i", 0.3502, 0, 0.3436], ["Pd", "4i", 0.4184, 0, 0.7286], ["Bi", "4i", 0.082, 0, 0.3888], ["Bi", "4i", 0.2739, 0, 0.909]], "relaxed_in": "r²SCAN+rVV10", "before_relaxation": {"source": "a calculated one from the Alexandria database", "space_group": "C2/m", "cell": {"a": 12.918, "b": 4.966, "c": 9.15, "beta": 100.79}, "sites": [["Sr", "2a", 0, 0, 0], ["Sr", "4i", 0.3516, 0, 0.3439], ["Pd", "4i", 0.4202, 0, 0.7309], ["Bi", "4i", 0.0829, 0, 0.3892], ["Bi", "4i", 0.2736, 0, 0.9078]]}}, "notes_on_the_results": {"notes": ["DFT reaches this structure both by itself and after a learned potential has taken the relaxation's first steps. No distortion of lower symmetry was looked for, except any that an order of spins or orbitals brings, so the crystal may be unstable against one.", "No moments survive from a start with parallel spins.", "It has no gap, as the valence and conduction bands overlap, by at least 0.57 eV.", "With spin–orbit coupling it has no gap, as the valence and conduction bands overlap by at least 0.17 eV. Without it there is none, as they overlap by at least 0.57 eV. The two overlaps come from different k-points, so a change in them needn't all be the coupling's."], "on_the_method": {"known_error": "On compounds with a large volume per atom in our tests, it missed measured formation enthalpies by 0.06 eV per atom and volumes by 1.7% on average. Its competing phases and elements may have used any of our builds. Put on one zero, their energies agreed within 0.13 meV per atom in nine of ten, but about one magnetic run in fifty ended in another state."}}, "run_times": {"relaxation_and_ground_state": ["The learned potential PET-MAD, first guess at the structure, which DFT may not use (9 atoms): 22 s on 4 vCPUs (AMD EPYC).", "Our DFT code, r²SCAN+rVV10 single point, 3 runs (9 atoms): from 8 s (30 k-points, spin-polarised) to 16 s (120 k-points, light settings) on 4 vCPUs, summing to 35 s.", "Our DFT code, r²SCAN+rVV10 single point, 2 runs (9 atoms): 11 s (360 k-points) and 13 s (120 k-points, spin-polarised, light settings) on 16 vCPUs (AMD EPYC).", "Our DFT code, r²SCAN+rVV10 relaxation, 2 runs (9 atoms): 11 s (60 k-points, 7 steps) and 19 s (162 k-points, 8 steps) on 16 vCPUs (AMD EPYC).", "Our DFT code, r²SCAN+rVV10 single point with band energies, 3 runs (9 atoms, 192 k-points): from 7 s (bands at 8 k-points) to 18 s (bands at 234 k-points) on 16 vCPUs (AMD EPYC), summing to 34 s.", "Our DFT code, r²SCAN+rVV10 single point with density of states (9 atoms, 72 k-points, 576-point k-mesh for the density of states): 11 s on 16 vCPUs (AMD EPYC).", "Our DFT code, r²SCAN+rVV10+SOC single point with density of states (9 atoms, 72 k-points, 576-point k-mesh for the density of states): 40 s on 16 vCPUs (AMD EPYC).", "Our DFT code, r²SCAN+rVV10+SOC single point with band energies (9 atoms, 72 k-points, bands at 13 k-points): 14 s on 16 vCPUs (AMD EPYC).", "Together these used 45 vCPU-minutes."]}}